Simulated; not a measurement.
{"formula": "LiCuAu2", "space_group": "P4/mmm", "property": "orbital make-up of the electronic states", "method": {"name": "r²SCAN, with Löwdin's projections of the states", "program": "our DFT code", "known_error": "In our tests on 61 crystals, our DFT code and VASP agreed within 0.05 eV on a centre and 1 point on a share nine times in ten, but another choice of orbitals often changes a share by 10 to 60% of itself, and typically moves a centre by 0.1 eV, or by 0.3 for an early metal's d and 0.7 for a metal's p."}, "notes": ["Our DFT code projects the states on free atoms' orbitals, made orthogonal by Löwdin's method, and our own script averages over energy, so counts and shares are approximate.", "A shell's centre is the mean energy of the middle 80% of its filled states, over all its element's atoms, and its marks are the means around their 10% and 90% points. Its count includes its share of the bonds, so a formally empty shell has one too.", "Energies are from the Fermi level, and states are counted down to −12 eV. A shell may have gaps between its marks, so its centre is a mean and needn't be a level. Weight in a distant band can pull a mark far out, and the centre too.", "Densities of states are of both spins, and are converged to about 5%, except beside narrow peaks and in dips. Those at the Fermi level are averaged over about 0.1 eV, so beside a steep edge they take in its tail.", "These states are calculated without spin–orbit coupling, which would split Au 5d."], "caution": "Some of these results are doubtful; see the notes after them.", "structure": {"cell": {"a": 4.108, "c": 3.439}, "sites": [["Li", "1a", 0, 0, 0], ["Cu", "1c", 0.5, 0.5, 0], ["Au", "2e", 0, 0.5, 0.5]], "relaxed_in": "r²SCAN", "starting_structure": "a calculated one from the Alexandria database"}, "values": {"filled_shells": {"Cu 3d": {"electrons_per_atom": 9.8, "centre_eV": -2.62, "lower_mark_eV": -4.6, "upper_mark_eV": -1.9}, "Au 5d": {"electrons_per_atom": 9.8, "centre_eV": -4.77, "lower_mark_eV": -6.2, "upper_mark_eV": -2.8}}, "states_at_the_fermi_level_per_eV_per_atom": 0.25, "mean_states_per_eV_per_atom_in_ranges_from_the_fermi_level": {"−1.5 to 0 eV": 0.24, "−0.3 to 0 eV": 0.22, "0 to 0.3 eV": 0.26, "0 to 1.5 eV": 0.26}, "shares_at_the_fermi_level_percent": {"Au 5d": 15, "Cu 3d": 10, "the rest": 75}, "states_at_the_fermi_level_per_eV_per_atom_of_its_element": {"Cu 3d": 0.098, "Au 5d": 0.075}}, "ground_state": {"method": "r²SCAN", "program": "our DFT code", "energy_above_hull_meV_per_atom": 0, "magnetic_order": "none"}, "notes_on_the_results": {"notes": ["Within 1.5 eV of the Fermi level the density of states, per eV and atom and averaged over about 0.1 eV, is highest (0.32) at the lower end of that range. Within 1.5 eV of the Fermi level it is lowest (0.21) at −0.15 eV.", "The rest of the states lies in shells that aren't named, such as most elements' outer s, or in no orbital, as between the atoms. At the Fermi level it is so large that the named shells are a poor description. Most metals' empty p shells aren't projected on, so their neighbours' counts and shares take in part of that weight."]}, "run_times": {"this_property": ["Our DFT code, r²SCAN single point with density of states (4 atoms, 810 k-points, 4,864-point k-mesh for the density of states): 26 s on 4 vCPUs (Intel Xeon)."]}}